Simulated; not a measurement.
{"formula": "Ti2ZnAl3", "space_group": "Cmmm", "property": "orbital make-up of the electronic states", "method": {"name": "r²SCAN, with Löwdin's projections of the states", "program": "our DFT code", "known_error": "In our tests on 61 crystals, our DFT code and VASP agreed within 0.05 eV on a centre and 1 point on a share nine times in ten, but another choice of orbitals often changes a share by 10 to 60% of itself, and typically moves a centre by 0.1 eV, or by 0.3 for an early metal's d and 0.7 for a metal's p."}, "notes": ["Our DFT code projects the states on free atoms' orbitals, made orthogonal by Löwdin's method, and our own script averages over energy, so counts and shares are approximate.", "A shell's centre is the mean energy of the middle 80% of its filled states, over all its element's atoms, and its marks are the means around their 10% and 90% points. Its count includes its share of the bonds, so a formally empty shell has one too.", "In our tests against measurement (in arXiv:1505.05245 and arXiv:2007.11150), r²SCAN put the d states of Zn and Cd 1.6 to 3.2 eV too high.", "Energies are from the Fermi level, and states are counted down to −17 eV. A shell may have gaps between its marks, so its centre is a mean and needn't be a level. Weight in a distant band can pull a mark far out, and the centre too.", "Densities of states are of both spins, and are converged to about 5%, except beside narrow peaks and in dips. Those at the Fermi level are averaged over about 0.1 eV, so beside a steep edge they take in its tail.", "The rest of the states lies in shells that aren't named, such as most elements' outer s, or in no orbital, as between the atoms. Most metals' empty p shells aren't projected on, so their neighbours' counts and shares take in part of that weight."], "structure": {"cell": {"a": 3.898, "b": 12.113, "c": 3.931}, "sites": [["Ti", "4i", 0, 0.3408, 0], ["Zn", "2a", 0, 0, 0], ["Al", "2c", 0.5, 0, 0.5], ["Al", "4j", 0, 0.171, 0.5]], "relaxed_in": "r²SCAN", "starting_structure": "a calculated one, made by putting other elements into a structure from the Materials Project or the Crystallography Open Database and relaxing it with the learned potential PET-OMat"}, "values": {"filled_shells": {"Ti 3d": {"electrons_per_atom": 3.1, "centre_eV": -1.6, "lower_mark_eV": -4.4, "upper_mark_eV": -0.3}, "Zn 3d": {"electrons_per_atom": 9.9, "centre_eV": -7.65, "lower_mark_eV": -7.9, "upper_mark_eV": -7.4}, "Al 3p": {"electrons_per_atom": 2.5, "centre_eV": -3.44, "lower_mark_eV": -7.5, "upper_mark_eV": -1.0}}, "states_at_the_fermi_level_per_eV_per_atom": 0.48, "mean_states_per_eV_per_atom_in_ranges_from_the_fermi_level": {"−1.5 to 0 eV": 0.56, "−0.3 to 0 eV": 0.45, "0 to 0.3 eV": 0.51, "0 to 1.5 eV": 0.59}, "shares_at_the_fermi_level_percent": {"Ti 3d": 74, "Al 3p": 15, "Zn 3d": 1, "the rest": 10}, "states_at_the_fermi_level_per_eV_per_atom_of_its_element": {"Ti 3d": 1.05, "Zn 3d": 0.018, "Al 3p": 0.15}}, "ground_state": {"method": "r²SCAN", "program": "our DFT code", "energy_above_hull_meV_per_atom": 0, "magnetic_order": "none"}, "notes_on_the_results": {"notes": ["Within 1.5 eV of the Fermi level the density of states, per eV and atom and averaged over about 0.1 eV, is highest (0.85) at the upper end of that range. Within 1.5 eV of the Fermi level it is lowest (0.37) at +0.55 eV."]}, "run_times": {"this_property": ["Our DFT code, r²SCAN single point with density of states (6 atoms, 900 k-points, 5,508-point k-mesh for the density of states): 15 s on 16 vCPUs (AMD EPYC)."]}}